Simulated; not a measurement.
{"formula": "C13H8BrN3O", "space_group": "P-1", "property": "refractive index and optical absorption", "method": {"name": "r²SCAN+rVV10 by independent particles, moved to HSE06's gap, without excitons, local fields, phonons or spin–orbit coupling", "program": "dft", "known_error": "In our tests on three crystals of molecules or rare-gas atoms the refractive index was 6 to 9% too high, partly because their relaxed cells are denser than the measured ones."}, "notes": ["Local fields, which are strong in a molecule or a molecular ion, would lower the index most along its bonds, and can halve the birefringence, though they hardly changed a carbonate's.", "The onsets rest on HSE06's gap, which is too narrow in such crystals, and leave out excitons, which lower a real edge and so take back much of that error, or reverse it. In our two tests, that gap lay 0.3 and 0.4 eV above the measured edge of absorption.", "Coordinates of k are in the reciprocal axes of the conventional cell.", "The remaining notes are on the crystal's structure and ground state.", "In a crystal of molecules, the gap in r²SCAN+rVV10 was typically 35 to 45% narrower than by G₀W₀ in our tests."], "values": {"refractive_index_at_long_wavelengths": 1.89, "electronic_permittivity": 3.65, "refractive_index_at_589_nm": 1.97, "refractive_index_at_589_nm_by_polarisation": {"at 42° from c": 1.6, "at 51° from b": 1.87, "at 31° from a": 2.44}, "birefringence_at_long_wavelengths": 0.693, "birefringence_at_589_nm": 0.846, "abbe_number": 12, "onset_of_direct_absorption_at_1_per_μm_eV": 3.39, "onset_above_band_gap_eV": 0.0, "onset_of_direct_absorption_at_10_per_μm_eV": 3.43, "direct_absorption_at_589_nm_per_μm": 0, "efficiency_of_an_ideal_solar_cell_0.5_μm_thick_by_direct_absorption_percent": 1.8}, "structure": {"cell": {"a": 6.689, "b": 9.09, "c": 10.067, "alpha": 111.97, "beta": 93.15, "gamma": 98.72}, "sites": [["C", "2i", 0.036, 0.3146, 0.4261], ["C", "2i", 0.0459, 0.2746, 0.7817], ["C", "2i", 0.0422, 0.5876, 0.1887], ["C", "2i", 0.0657, 0.8704, 0.3215], ["C", "2i", 0.1021, 0.7339, 0.6969], ["C", "2i", 0.127, 0.1464, 0.1576], ["C", "2i", 0.233, 0.2725, 0.853], ["C", "2i", 0.2284, 0.2752, 0.4121], ["C", "2i", 0.2292, 0.5984, 0.2606], ["C", "2i", 0.2742, 0.1876, 0.2748], ["C", "2i", 0.3251, 0.7493, 0.3635], ["C", "2i", 0.3869, 0.2539, 0.9091], ["C", "2i", 0.3831, 0.3366, 0.5425], ["H", "2i", -0.0042, 0.3829, 0.5313], ["H", "2i", 0.0032, 0.9799, 0.3479], ["H", "2i", 0.0367, 0.5277, 0.8903], ["H", "2i", 0.1599, 0.0801, 0.0492], ["H", "2i", 0.2514, 0.7006, 0.6886], ["H", "2i", 0.3012, 0.4946, 0.2391], ["H", "2i", 0.4219, 0.1538, 0.2574], ["H", "2i", 0.4382, 0.1074, 0.4829], ["O", "2i", 0.4048, 0.4752, 0.6312], ["N", "2i", 0.0584, 0.8156, 0.8297], ["N", "2i", 0.2461, 0.8833, 0.391], ["N", "2i", 0.4961, 0.2254, 0.548], ["Br", "2i", 0.3934, 0.7814, 0.0055]], "relaxed_in": "r²SCAN+rVV10", "starting_structure": "a measured one from the Crystallography Open Database"}, "ground_state": {"method": "r²SCAN+rVV10", "program": "dft", "energy_above_hull_meV_per_atom": 365, "magnetic_order": "none"}, "notes_on_the_results": {"notes": ["Every transition is moved up by 0.73 eV, which makes the least direct gap 3.39 eV, as in HSE06. That is also its band gap, to within 0.02 eV.", "The transition across r²SCAN+rVV10's least direct gap, at a point near k = (0, 0, 0.25), is weak: its Kane energy 2|p|²/m is 0.34 eV, as a mean over polarisations. The first transition at that point whose mean Kane energy is 1 eV or more lies 0.03 eV higher. But absorption is strong just above that gap, so the transition across the least direct gap doesn't describe the edge.", "Some polarisation reaches 1 per μm at 3.39 eV, and at 3.63 eV all of them do, a spread of 0.24 eV. The first polarisation lies at 23° from a and the last at 34° from b, 87° apart.", "Up to 10 eV, the mean ε₂, smoothed by 0.1 eV, has 5 peaks, of which the lowest in energy and the most prominent are 3.6 at 3.7 eV, 2.9 at 4.6 eV, 3.5 at 6.1 eV and 5.5 at 7.3 eV.", "The mean indices, the absorption, its onsets and the efficiency are from n and k averaged over the three principal polarisations, whose permittivities are the eigenvalues of the complex tensor. The electronic permittivity is the mean of those eigenvalues in the static limit, and so needn't be the mean index squared."]}, "run_times": {"this_property": ["HSE06 single point with band energies (52 atoms, 24 k-points, bands at 5 k-points): 48 s on 32 vCPUs (Intel Xeon).", "r²SCAN+rVV10 single point with independent-particle optics (52 atoms, 36 k-points, 18-point k-mesh for the optics, 219 bands, k·p interpolation between the k-points): 53 s on 16 vCPUs (Intel Xeon).", "r²SCAN+rVV10 single point with independent-particle optics (52 atoms, 36 k-points, 1 k-point for the optics, 75 empty bands): 21 s on 16 vCPUs (AMD EPYC).", "Together these used 45 vCPU-minutes."]}}